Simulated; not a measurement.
{"material": "amorphous Sr₀.₈Si₀.₂O₁.₂ on monolayer MoS₂", "family": "amorphous insulators on monolayer channels", "design": {"channel": "MoS2", "host": "Sr", "guest": "Si", "share": 0.2, "nitrogen": 0}, "what": "one periodic stack of amorphous Sr₀.₈Si₀.₂O₁.₂ and monolayer MoS₂, with two interfaces", "formula": "Mo12Sr40H8O64S24Si10", "method": "A stack is periodic, with one perfect trigonal prismatic sheet of 12 formula units between the two faces of a film of the insulator. The film was melted and quenched alone by the learned potential PET-MAD, with every mass set to 25 u, and four hydrogens on each face, which extra anions balance (two H₂O in an oxide). Restraints kept it within 21 Å, the anions apart, and each hydrogen on an anion near its face. That potential, with D3's dispersion, laid the sheet on the film and set the stack's height. Then r²SCAN+rVV10 relaxed its atoms for up to about eight steps at Γ, and r²SCAN at one other k-point lined up the sheet and the film's middle by the potentials at their atoms. The insulator's edges are medians over 6 cells of the glass alone, which PET-MAD quenched and r²SCAN relaxed. They are from PBE0 with 1/ε∞ of exact exchange, in one snapshot of PET-MAD's zero-point and 300 K vibrations. The sheet is cut from the 2H crystal, as r²SCAN+rVV10 relaxes that. Its edges are the free sheet's in HSE06, each moved as spin–orbit coupling moves r²SCAN's. The code is our DFT code, but for the crystal, the spin–orbit shifts and the glass's ε∞, which are VASP's.", "check_against_measurements": {"summary": "This method failed its check, against 20 barriers for holes by photoemission on MoS₂ and WS₂ of one or more layers. A change of insulator was 1.31 eV off (root mean square), where 0.5 was allowed and predicting no change gives 1.28. The values were 1.0 eV off, and the worst, one each of TiO₂ and ZnO, 2.5 eV. Three changes of channel on silica were 0.95 eV off, against 0.57. Six conduction edges by internal photoemission were from 0.4 eV too low to 1.4 eV too high. These figures are from before hydrogen was tethered to the anions in the melt. The channel's gap, which the barrier for electrons subtracts, is unchecked, as are the density, the permittivity and the bonds.", "properties": {}}, "caveats": ["The barriers rest on the dipoles of the film's faces, which the potential and the assumed amount of hydrogen set, and the standard errors leave that out. The potential feels no long-range field, and nothing keeps a film unpolarised. So a stack's barriers are for the film's middle, between faces whose own can differ by 2 eV. An insulator that is grown on a sheet may meet it quite differently, and its screening of the sheet's gap isn't included.", "A stack has a gap if r²SCAN gives it over 0.3 eV at its one k-point. The others are averaged in, and the mean is unsound if they are the majority.", "By our own rule, a cell is partly crystallised if its cations' strongest Bragg peak is over half a perfect crystal's. Glassy ones have 0.15 to 0.4 of it, and some lie between.", "The hybrid's gaps of these glasses can miss those of real films by about 2 eV either way. Silica's is 9.9 eV against a measured 8.9 (Afanas'ev and Stesmans, 2000).", "The quick quench leaves defects in some films, such as molecules of water, or silicon with under four anions."], "this_stack": {"electron_barrier_ev": null, "hole_barrier_ev": null, "r2scan_gap_at_one_k_point_ev": 0.065}, "mean_of_all_stacks": {"electron_barrier_ev": null, "hole_barrier_ev": null, "percent_with_a_gap": 6.25}, "partly_crystallised": false, "strongest_bragg_peak_of_the_cations": 0.232, "closest_pair_across_without_hydrogen": {"atoms": "S–Sr", "angstrom": 3.11}, "hydrogens_on_no_anion": 0, "oxygens_with_two_or_more_hydrogens": 0, "silicons_with_under_four_anions": 0, "quench_ps": 15.9, "structure_from_learned_potential": {"lattice_angstrom": [[11.0, 0.0, 0.0], [-5.5, 9.526, 0.0], [0.0, 0.0, 26.64]], "sites_fractional": [["Mo", 0.1562, 0.6669, 0.0532], ["S", 0.8244, 0.333, 0.9934], ["S", 0.8267, 0.3339, 0.1095], ["Mo", 0.3248, 0.0027, 0.0533], ["S", 0.9928, 0.6686, 0.9938], ["S", 0.99, 0.667, 0.1112], ["Mo", 0.1569, 0.1668, 0.0519], ["S", 0.8259, 0.8357, 0.9942], ["S", 0.8252, 0.8354, 0.1111], ["Mo", 0.3233, 0.5007, 0.0523], ["S", 0.991, 0.1669, 0.9935], ["S", 0.9931, 0.1694, 0.1102], ["Mo", 0.4917, 0.8358, 0.0542], ["S", 0.158, 0.5026, 0.9937], ["S", 0.1565, 0.5001, 0.1105], ["Mo", 0.491, 0.3335, 0.0512], ["S", 0.158, 0.0002, 0.9943], ["S", 0.1571, 0.002, 0.1109], ["Mo", 0.6592, 0.6698, 0.0525], ["S", 0.3238, 0.3341, 0.9934], ["S", 0.3243, 0.3334, 0.1093], ["Mo", 0.8256, 0.0021, 0.0527], ["S", 0.4905, 0.669, 0.9954], ["S", 0.4917, 0.6677, 0.1113], ["Mo", 0.6577, 0.1676, 0.0525], ["S", 0.3234, 0.835, 0.9965], ["S", 0.3229, 0.8347, 0.1119], ["Mo", 0.8261, 0.5011, 0.0517], ["S", 0.4909, 0.1663, 0.9937], ["S", 0.4923, 0.1703, 0.1107], ["Mo", 0.9913, 0.8341, 0.0527], ["S", 0.6584, 0.5022, 0.9934], ["S", 0.6584, 0.5018, 0.109], ["Mo", 0.992, 0.3338, 0.0515], ["S", 0.6567, 0.0001, 0.9951], ["S", 0.66, 0.0037, 0.1117], ["O", 0.4331, 0.803, 0.8951], ["Sr", 0.5171, 0.9979, 0.8318], ["Si", 0.9418, 0.6131, 0.7608], ["Sr", 0.2031, 0.8866, 0.7367], ["O", 0.5193, 0.9259, 0.6089], ["O", 0.0473, 0.7139, 0.3536], ["O", 0.9562, 0.4714, 0.7445], ["Si", 0.4756, 0.6924, 0.8668], ["O", 0.2827, 0.9419, 0.3242], ["O", 0.7469, 0.0525, 0.8762], ["O", 0.4085, 0.602, 0.5462], ["Sr", 0.4367, 0.7218, 0.7293], ["Sr", 0.7009, 0.1527, 0.2425], ["O", 0.9841, 0.1052, 0.704], ["O", 0.7909, 0.7081, 0.3246], ["Sr", 0.5209, 0.408, 0.5966], ["Sr", 0.8667, 0.9473, 0.3078], ["O", 0.2351, 0.1589, 0.466], ["Sr", 0.5001, 0.9424, 0.372], ["O", 0.2719, 0.3277, 0.3505], ["Sr", 0.8754, 0.7318, 0.4095], ["O", 0.623, 0.6998, 0.8876], ["O", 0.8784, 0.5227, 0.4558], ["O", 0.889, 0.0557, 0.7975], ["O", 0.791, 0.5669, 0.7859], ["Sr", 0.6029, 0.7444, 0.6051], ["O", 0.7246, 0.0758, 0.3289], ["Sr", 0.3684, 0.5613, 0.3829], ["O", 0.2445, 0.2743, 0.6137], ["Sr", 0.0404, 0.9908, 0.5127], ["Sr", 0.7389, 0.0568, 0.7172], ["Sr", 0.4151, 0.2346, 0.3313], ["Sr", 0.8619, 0.4562, 0.6464], ["Sr", 0.4857, 0.0982, 0.6602], ["Sr", 0.7657, 0.7829, 0.8031], ["O", 0.9811, 0.854, 0.2401], ["O", 0.4739, 0.4226, 0.7686], ["Sr", 0.9864, 0.1891, 0.6123], ["O", 0.365, 0.1335, 0.5884], ["O", 0.9119, 0.1195, 0.2361], ["O", 0.168, 0.1788, 0.7815], ["Sr", 0.126, 0.5283, 0.8415], ["O", 0.2006, 0.6677, 0.6956], ["Sr", 0.6513, 0.3621, 0.4237], ["Sr", 0.2993, 0.7113, 0.4921], ["O", 0.3172, 0.1994, 0.249], ["O", 0.9873, 0.2895, 0.3379], ["O", 0.8111, 0.7943, 0.4903], ["Sr", 0.085, 0.2198, 0.4117], ["O", 0.7454, 0.1709, 0.6306], ["Si", 0.8556, 0.1629, 0.8321], ["O", 0.3434, 0.54, 0.871], ["O", 0.6955, 0.8178, 0.7117], ["O", 0.1602, 0.8419, 0.487], ["O", 0.7448, 0.1819, 0.7978], ["O", 0.157, 0.7137, 0.264], ["O", 0.5885, 0.4651, 0.2949], ["O", 0.0078, 0.1966, 0.517], ["Sr", 0.4252, 0.1251, 0.5023], ["Sr", 0.7458, 0.9877, 0.477], ["Sr", 0.1567, 0.2917, 0.2722], ["O", 0.1876, 0.482, 0.45], ["O", 0.5134, 0.8009, 0.4427], ["Sr", 0.4966, 0.3983, 0.2132], ["O", 0.6575, 0.1206, 0.5332], ["Si", 0.6683, 0.0503, 0.586], ["Sr", 0.2748, 0.3352, 0.7086], ["O", 0.3235, 0.4906, 0.2178], ["Sr", 0.9296, 0.6622, 0.5322], ["O", 0.0713, 0.3994, 0.6727], ["O", 0.4361, 0.5636, 0.6629], ["Sr", 0.6401, 0.5651, 0.7046], ["O", 0.5974, 0.5518, 0.3899], ["O", 0.253, 0.082, 0.6777], ["Sr", 0.0283, 0.5083, 0.3928], ["O", 0.075, 0.6985, 0.7978], ["Si", 0.825, 0.2254, 0.357], ["O", 0.8271, 0.2063, 0.4187], ["Si", 0.6246, 0.6, 0.3295], ["Si", 0.1116, 0.5087, 0.719], ["Si", 0.2318, 0.1181, 0.62], ["O", 0.9447, 0.678, 0.7057], ["Sr", 0.3337, 0.3278, 0.8386], ["Sr", 0.8874, 0.6006, 0.2723], ["Si", 0.1913, 0.7708, 0.3214], ["O", 0.4802, 0.962, 0.2353], ["O", 0.9926, 0.9104, 0.76], ["O", 0.2832, 0.7062, 0.3466], ["Sr", 0.2575, 0.9659, 0.2297], ["O", 0.2093, 0.4953, 0.7613], ["O", 0.5407, 0.6817, 0.3137], ["O", 0.7687, 0.9814, 0.5771], ["O", 0.0169, 0.5158, 0.5711], ["O", 0.5344, 0.388, 0.5064], ["O", 0.4661, 0.1191, 0.4101], ["O", 0.4717, 0.1971, 0.8515], ["O", 0.529, 0.7717, 0.8141], ["Sr", 0.9094, 0.3432, 0.5048], ["O", 0.0754, 0.0026, 0.6014], ["O", 0.989, 0.2911, 0.8554], ["Sr", 0.2624, 0.3525, 0.514], ["O", 0.6204, 0.3431, 0.6785], ["Si", 0.0193, 0.068, 0.7597], ["Sr", 0.3965, 0.7259, 0.2535], ["Sr", 0.916, 0.857, 0.6671], ["O", 0.9796, 0.9774, 0.3892], ["O", 0.7285, 0.3919, 0.2166], ["Sr", 0.5779, 0.622, 0.4806], ["Sr", 0.6207, 0.3186, 0.7739], ["O", 0.781, 0.3445, 0.3451], ["O", 0.7525, 0.6276, 0.6121], ["O", 0.4679, 0.9787, 0.7423], ["Sr", 0.202, 0.9757, 0.4089], ["Sr", 0.2436, 0.5764, 0.6142], ["H", 0.9469, 0.8649, 0.2082], ["H", 0.2802, 0.4807, 0.1856], ["H", 0.9256, 0.0889, 0.2039], ["H", 0.7657, 0.403, 0.1833], ["H", 0.7847, 0.0584, 0.9092], ["H", 0.5067, 0.2192, 0.8854], ["H", 0.3986, 0.7868, 0.9292], ["H", 0.6191, 0.6503, 0.9179]]}, "structure_after_r2scan": {"lattice_angstrom": [[11.0, 0.0, 0.0], [-5.5, 9.526, 0.0], [0.0, 0.0, 26.64]], "sites_fractional": [["Mo", 0.1519, 0.6729, 0.0547], ["S", 0.8185, 0.3381, 0.9948], ["S", 0.8222, 0.3393, 0.111], ["Mo", 0.3196, 0.0074, 0.0553], ["S", 0.9873, 0.6737, 0.9954], ["S", 0.9846, 0.6719, 0.113], ["Mo", 0.1527, 0.1726, 0.0534], ["S", 0.8203, 0.8408, 0.9956], ["S", 0.8197, 0.8407, 0.1128], ["Mo", 0.3192, 0.5066, 0.0541], ["S", 0.9855, 0.1716, 0.9946], ["S", 0.987, 0.1739, 0.1117], ["Mo", 0.4864, 0.8411, 0.0559], ["S", 0.1539, 0.5083, 0.9951], ["S", 0.1512, 0.5048, 0.1123], ["Mo", 0.4857, 0.3394, 0.0535], ["S", 0.1534, 0.0054, 0.9958], ["S", 0.1512, 0.0069, 0.1129], ["Mo", 0.6534, 0.675, 0.054], ["S", 0.3195, 0.3404, 0.9949], ["S", 0.3182, 0.3385, 0.1117], ["Mo", 0.8187, 0.0067, 0.054], ["S", 0.4856, 0.6746, 0.9971], ["S", 0.4865, 0.6728, 0.1134], ["Mo", 0.6522, 0.1722, 0.0544], ["S", 0.3191, 0.8408, 0.9976], ["S", 0.3184, 0.8397, 0.1144], ["Mo", 0.8206, 0.5064, 0.0532], ["S", 0.4854, 0.1718, 0.9959], ["S", 0.4872, 0.1746, 0.1137], ["Mo", 0.9859, 0.8391, 0.0543], ["S", 0.6526, 0.5073, 0.9951], ["S", 0.6547, 0.5081, 0.111], ["Mo", 0.9869, 0.3392, 0.0527], ["S", 0.6503, 0.005, 0.9963], ["S", 0.6536, 0.0079, 0.1141], ["O", 0.4423, 0.8032, 0.8969], ["Sr", 0.5197, 0.9929, 0.8305], ["Si", 0.945, 0.6056, 0.7598], ["Sr", 0.2076, 0.8799, 0.7366], ["O", 0.5235, 0.921, 0.608], ["O", 0.0494, 0.7208, 0.3514], ["O", 0.9603, 0.464, 0.7437], ["Si", 0.4785, 0.6891, 0.8675], ["O", 0.2911, 0.9454, 0.3217], ["O", 0.7487, 0.0383, 0.8755], ["O", 0.4084, 0.601, 0.545], ["Sr", 0.442, 0.713, 0.7292], ["Sr", 0.7032, 0.1635, 0.2452], ["O", 0.9889, 0.1002, 0.7031], ["O", 0.7938, 0.7199, 0.3256], ["Sr", 0.5223, 0.3991, 0.597], ["Sr", 0.867, 0.959, 0.3122], ["O", 0.238, 0.1617, 0.4657], ["Sr", 0.496, 0.9398, 0.3754], ["O", 0.2715, 0.3239, 0.3509], ["Sr", 0.876, 0.7315, 0.4105], ["O", 0.625, 0.6947, 0.8889], ["O", 0.8793, 0.5233, 0.4564], ["O", 0.894, 0.0507, 0.7966], ["O", 0.7944, 0.56, 0.7849], ["Sr", 0.6077, 0.7397, 0.6035], ["O", 0.7146, 0.0721, 0.3298], ["Sr", 0.367, 0.562, 0.3821], ["O", 0.2467, 0.2649, 0.6122], ["Sr", 0.0364, 0.9882, 0.5103], ["Sr", 0.7437, 0.0522, 0.7174], ["Sr", 0.4278, 0.2455, 0.3306], ["Sr", 0.8647, 0.4496, 0.6454], ["Sr", 0.4874, 0.0899, 0.6596], ["Sr", 0.7688, 0.7764, 0.8017], ["O", 0.9865, 0.8684, 0.2389], ["O", 0.4798, 0.4233, 0.7672], ["Sr", 0.9896, 0.184, 0.6125], ["O", 0.3679, 0.1242, 0.5877], ["O", 0.9084, 0.1232, 0.2363], ["O", 0.1738, 0.1734, 0.7802], ["Sr", 0.1239, 0.5159, 0.8384], ["O", 0.2061, 0.6628, 0.6964], ["Sr", 0.6489, 0.3612, 0.4261], ["Sr", 0.2908, 0.7053, 0.4924], ["O", 0.3233, 0.2084, 0.2481], ["O", 0.9791, 0.2819, 0.3378], ["O", 0.8073, 0.7874, 0.491], ["Sr", 0.0844, 0.2258, 0.413], ["O", 0.7503, 0.1668, 0.63], ["Si", 0.8586, 0.1538, 0.8324], ["O", 0.3447, 0.5375, 0.8729], ["O", 0.7009, 0.812, 0.7118], ["O", 0.162, 0.8475, 0.4829], ["O", 0.7487, 0.1763, 0.7989], ["O", 0.1591, 0.7216, 0.2613], ["O", 0.5955, 0.4777, 0.2931], ["O", 0.0108, 0.1956, 0.5154], ["Sr", 0.4189, 0.1101, 0.502], ["Sr", 0.7454, 0.9849, 0.4765], ["Sr", 0.1568, 0.2925, 0.273], ["O", 0.1824, 0.4801, 0.4483], ["O", 0.5077, 0.7959, 0.4432], ["Sr", 0.4992, 0.41, 0.2134], ["O", 0.6594, 0.1178, 0.5327], ["Si", 0.6723, 0.0466, 0.5852], ["Sr", 0.2785, 0.3286, 0.7067], ["O", 0.3239, 0.4989, 0.2192], ["Sr", 0.9311, 0.6636, 0.5336], ["O", 0.0767, 0.3967, 0.6704], ["O", 0.4415, 0.5572, 0.6608], ["Sr", 0.646, 0.5614, 0.703], ["O", 0.5978, 0.5535, 0.3889], ["O", 0.2502, 0.0703, 0.6762], ["Sr", 0.0241, 0.5097, 0.3909], ["O", 0.0778, 0.691, 0.797], ["Si", 0.8177, 0.2223, 0.3579], ["O", 0.8213, 0.2047, 0.4194], ["Si", 0.6277, 0.6088, 0.3294], ["Si", 0.1157, 0.502, 0.718], ["Si", 0.233, 0.1084, 0.6183], ["O", 0.9477, 0.6702, 0.7046], ["Sr", 0.3378, 0.3268, 0.8363], ["Sr", 0.8898, 0.6187, 0.2702], ["Si", 0.1932, 0.7741, 0.3194], ["O", 0.4848, 0.9704, 0.2233], ["O", 0.9965, 0.9043, 0.7592], ["O", 0.2817, 0.7056, 0.3443], ["Sr", 0.2595, 0.9736, 0.2285], ["O", 0.2123, 0.4848, 0.76], ["O", 0.541, 0.6879, 0.314], ["O", 0.7731, 0.9784, 0.575], ["O", 0.0253, 0.5203, 0.5694], ["O", 0.5259, 0.3811, 0.5055], ["O", 0.4636, 0.1219, 0.4095], ["O", 0.474, 0.1933, 0.8503], ["O", 0.531, 0.7667, 0.8146], ["Sr", 0.9126, 0.3438, 0.5045], ["O", 0.0772, 0.9937, 0.5982], ["O", 0.9904, 0.28, 0.8578], ["Sr", 0.2641, 0.3515, 0.5162], ["O", 0.6206, 0.3366, 0.6772], ["Si", 0.0242, 0.0624, 0.7588], ["Sr", 0.4017, 0.7362, 0.2534], ["Sr", 0.9236, 0.8537, 0.6669], ["O", 0.9738, 0.9795, 0.3947], ["O", 0.7313, 0.401, 0.2164], ["Sr", 0.5735, 0.6194, 0.4799], ["Sr", 0.6234, 0.313, 0.7726], ["O", 0.7725, 0.34, 0.3451], ["O", 0.7559, 0.6198, 0.6104], ["O", 0.4732, 0.9722, 0.7417], ["Sr", 0.2019, 0.9829, 0.4052], ["Sr", 0.2494, 0.5817, 0.6141], ["H", 0.9513, 0.9, 0.2118], ["H", 0.273, 0.49, 0.1887], ["H", 0.9202, 0.0907, 0.2041], ["H", 0.7762, 0.4102, 0.1844], ["H", 0.7881, 0.0384, 0.9076], ["H", 0.5131, 0.2172, 0.8837], ["H", 0.3914, 0.7754, 0.928], ["H", 0.6152, 0.6316, 0.9156]]}, "definitions": "The barrier for holes is the channel's valence edge less the insulator's, and that for electrons is the insulator's conduction edge less the channel's. By our own rule, the glass's valence edge passes over one filled level for every 20 anions, which in oxides usually puts it 0.2 to 0.7 eV under the highest, and with nitrogen can put it further. Its conduction edge passes over up to as many empty levels that are spread over fewer than ten atoms.", "notes_on_the_results": {"why_null": "Most of this design's stacks have no gap, so charge can cross their interfaces and pin the line-up. The mean barriers are left null, as are those of each stack with no gap."}, "run_times": ["r²SCAN and HSE06 on the channel in our DFT code, 2 runs (3 to 12 atoms): 8 to 30 s each on 16 vCPUs (AMD EPYC, Intel Xeon).", "melt, quench and vibrations of the glass with PET-MAD, 6 runs (99 atoms): 1,245 to 2,985 s each on 4 vCPUs (AMD EPYC).", "r²SCAN relaxation of the glass in our DFT code, 6 runs (99 atoms): 154 to 745 s each on 16 vCPUs (AMD EPYC, Intel Xeon).", "levels of the glass in our DFT code, once with HSE06 and twice with dielectric-dependent PBE0, 6 runs (99 atoms): 181 to 401 s each on 16 vCPUs (AMD EPYC, Intel Xeon).", "melt and quench of the film with PET-MAD, 16 runs (122 atoms): 2,081 to 2,317 s each on 4 vCPUs (AMD EPYC).", "relaxation of the sheet on the film with PET-MAD and D3, 16 runs (158 atoms): 270 to 605 s each on 4 vCPUs (AMD EPYC, Intel Xeon).", "r²SCAN+rVV10 relaxation of the stack in our DFT code, 16 runs (158 atoms): 66 to 121 s each on 16 vCPUs (AMD EPYC, Intel Xeon)."]}